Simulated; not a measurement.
{"formula": "Sc6Pt2C", "space_group": "P2_1/c", "property": "Bader charges", "method": {"name": "r²SCAN, with Bader's analysis of the density", "program": "our DFT code", "known_error": "In our tests on over 100 crystals, our DFT code's and VASP's mean charges of an element differed by 0.01 e in the median, and by about 0.3 e at most, in perchlorates, where our DFT code's match a calculation with all the electrons."}, "notes": ["A Bader charge is not an oxidation state: in a salt it's usually smaller, and in an alloy it also counts how the atoms share the space.", "Our own script averages the atoms' charges, and gives any maximum of the density on a bond between two like atoms of a non-metal or metalloid to those atoms.", "Electrons between the atoms, as in an electride, count as an atom's unless the density has a maximum there.", "The values leave out spin–orbit coupling."], "values": {"mean_charges_e": {"Sc": 1.47, "Pt": -2.97, "C": -2.28}, "mean_basin_volumes_Å3": {"Sc": 12.7, "Pt": 38.0, "C": 17.0}, "electrons_outside_the_atoms_per_formula_unit": 0.61}, "structure": {"cell": {"a": 6.2, "b": 6.451, "c": 10.672, "beta": 125.07}, "sites": [["Sc", "4e", 0.1579, 0.0255, 0.2462], ["Sc", "4e", 0.2378, 0.7068, 0.0483], ["Sc", "4e", 0.3425, 0.1888, 0.0459], ["Pt", "4e", 0.2691, 0.0642, 0.7521], ["C", "2a", 0, 0, 0]], "relaxed_in": "r²SCAN", "starting_structure": "a calculated one from the Alexandria database"}, "ground_state": {"method": "r²SCAN", "program": "our DFT code", "energy_above_hull_meV_per_atom": 23, "magnetic_order": "none"}, "notes_on_the_results": {"notes": ["The density has maxima away from the nuclei, whose 0.61 electrons per formula unit belong to no atom.", "The basins leave out 3% of the cell, where the density is under 0.001 electrons per bohr³ or belongs to no atom."]}, "run_times": {"this_property": ["Our DFT code, r²SCAN single point with Bader charges (18 atoms, 240 k-points): 42 s on 16 vCPUs (Intel Xeon)."]}}